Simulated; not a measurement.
{"material": "amorphous Ta₆₈Hf₁₈Y₁₄ oxide", "family": "amorphous high-κ oxides", "design": {"base": "Ta", "second": "Hf", "second_percent": 18, "third": "Y", "third_percent": 14, "fourth": null, "fourth_percent": 0, "nitrogen": 0}, "nominal_atomic_percent": {"Hf": 5.5, "O": 69.42, "Ta": 20.8, "Y": 4.28}, "method": "One cell of this glass, which learned potentials quenched from the melt and DFT then relaxed. One cell's values scatter about the glass's. Springs kept the hot anions from pairing. So fast a quench leaves more disorder than a real glass has, and the composition may really crystallise or unmix. VASP then calculated the cells in r²SCAN+rVV10 at one k-point, without spin. A learned potential proposes how the ions follow a strain or a field, and directions in which it slides are pinned. That can leave one cell's modulus a fifth too high. The moduli are Voigt's averages, an upper bound. Neighbours are counted within 1.32 times the cation's usual distance to its three nearest anions, and their means are over the cations. The mean bond length averages each kind of bond's median. The formation energy is from the elements' crystals and molecules, with no correction. The electrons' responses are plain r²SCAN's. The spectrum is of independent electrons on a finer mesh, with the empty bands raised by HSE06's shift. Tauc's line is fitted where α is 30,000 to 200,000 per cm, and no gap is given where it ends well below the cells' lowest transitions. The index is at 633 nm, from ε∞ in a finite field, with that spectrum's dispersion.", "check_against_measurements": {"summary": "Against measurements on dense films and bulk glasses of oxides and oxynitrides, this method's mean error, and its root-mean-square error in a change, were: density 1% low and 5% (45 cases); Young's modulus 18% low and 21% (29 cases); index 1% high and 3% (34 cases); dielectric constant κ 3% low and 37% (76 cases); Tauc gap 13% low and 23% (31 cases, and 1 with no value). Over amorphous materials of all sorts, they were 1% high and 2% for 50 bond lengths, and 1% high and 13% for 53 coordination numbers. No formation energy or thermal conductivity was compared.", "properties": {"density": {"bar": "met", "least_change_taken_as_resolved": "12%"}, "Young's modulus": {"bar": "missed, with an error in a change of 21% (23% among films), against a bar of 11% and 64% for predicting no change", "least_change_taken_as_resolved": "26%"}, "refractive index": {"bar": "missed, with an error in a change of 4.1% among films, against a bar of 3.5% and 19% for predicting no change", "least_change_taken_as_resolved": "7%"}, "dielectric constant κ": {"bar": "missed, with an error in a change of 37% (45% among films), against a bar of 15% and 90% for predicting no change", "least_change_taken_as_resolved": "57%"}, "Tauc gap": {"bar": "missed, with an error in a change of 23%, against a bar of 9% and 39% for predicting no change", "least_change_taken_as_resolved": "26%"}, "mean bond length": {"bar": "missed, with an error in a change of 2.7% among films, against a bar of 2% and 22% for predicting no change", "least_change_taken_as_resolved": "4%"}, "mean coordination number": {"bar": "missed, with an error in a change of 13% (15% among films), against a bar of 10% and 69% for predicting no change", "least_change_taken_as_resolved": "17%"}}}, "atoms_in_the_cell": {"Hf": 5, "O": 71, "Ta": 22, "Y": 4}, "density_g_per_cm3": 7.258, "youngs_modulus_gpa": 90.228, "mean_coordination": 5.613, "mean_bond_length_angstrom": 2.026, "formation_energy_ev_per_atom": -3.215, "static_dielectric_constant": 14.373, "refractive_index": 2.018, "tauc_gap_ev": 4.806, "bulk_modulus_gpa": 69.335, "shear_modulus_gpa": 35.16, "electronic_dielectric_constant": 3.925, "hse06_gap_between_levels_at_gamma_ev": 4.64, "failures": [], "structure_from_the_learned_potential": {"cubic_cell_side_angstrom": 11.371, "positions_angstrom": {"Hf": [[3.489, 2.903, 6.23], [2.498, 10.055, 8.843], [4.501, 8.182, 0.368], [7.9, 5.496, 3.837], [1.571, 6.474, 10.014]], "O": [[4.375, 1.147, 6.388], [7.243, 3.508, 3.677], [10.702, 0.454, 5.985], [3.574, 8.879, 7.721], [7.371, 8.232, 8.594], [5.076, 8.758, 9.895], [5.353, 7.229, 7.053], [0.121, 6.306, 2.811], [1.915, 9.344, 2.048], [10.068, 3.076, 6.798], [6.873, 1.965, 7.69], [9.903, 5.252, 0.651], [1.234, 8.663, 9.655], [9.918, 10.234, 9.596], [1.319, 10.836, 7.4], [9.854, 7.493, 8.768], [5.919, 1.071, 10.042], [8.709, 1.733, 10.287], [7.98, 10.246, 2.751], [2.664, 2.009, 10.49], [1.751, 3.719, 1.845], [10.315, 6.239, 5.761], [7.401, 4.044, 11.186], [1.981, 0.55, 4.24], [6.336, 0.734, 1.216], [0.558, 10.863, 11.287], [9.618, 4.406, 4.017], [5.855, 9.346, 4.134], [4.207, 2.767, 8.284], [2.971, 9.935, 11.071], [3.812, 4.839, 6.995], [5.604, 9.623, 1.216], [5.984, 10.542, 7.614], [5.1, 3.478, 1.948], [1.026, 8.307, 6.495], [10.815, 8.925, 1.508], [4.033, 10.866, 2.765], [9.103, 2.825, 1.597], [5.468, 6.454, 0.006], [0.421, 3.369, 4.054], [5.958, 0.983, 3.759], [10.042, 9.081, 6.636], [0.22, 7.189, 0.023], [1.585, 2.579, 6.698], [2.447, 1.345, 1.54], [1.43, 4.559, 10.496], [0.856, 6.325, 8.09], [11.067, 2.403, 11.234], [6.423, 6.705, 4.622], [11.111, 1.264, 8.882], [7.498, 10.162, 10.438], [8.967, 6.967, 2.897], [3.236, 8.834, 4.676], [6.153, 4.911, 8.155], [3.837, 0.104, 9.08], [4.114, 6.277, 5.039], [4.654, 4.023, 10.726], [7.553, 5.049, 5.983], [2.611, 7.475, 0.161], [9.097, 1.148, 3.9], [3.39, 6.112, 9.124], [8.826, 7.768, 0.024], [11.337, 1.399, 2.589], [9.445, 4.23, 9.382], [0.379, 9.905, 4.228], [5.317, 3.711, 5.386], [3.402, 2.766, 4.108], [1.549, 5.638, 5.348], [4.414, 7.434, 2.336], [6.847, 5.548, 2.151], [9.311, 0.088, 0.653]], "Ta": [[10.126, 7.066, 1.441], [8.737, 8.712, 9.809], [4.486, 4.533, 8.958], [0.068, 5.306, 4.366], [2.539, 10.222, 3.568], [5.338, 0.973, 8.012], [10.499, 0.432, 10.555], [7.406, 0.524, 11.067], [0.143, 10.076, 6.076], [10.862, 7.322, 7.186], [5.581, 8.797, 8.162], [5.569, 2.773, 3.648], [4.814, 7.771, 4.045], [11.315, 1.813, 7.119], [1.515, 2.994, 0.116], [5.945, 4.789, 0.726], [9.309, 3.704, 11.131], [1.824, 2.153, 3.102], [1.186, 8.968, 0.318], [6.205, 10.639, 2.732], [5.698, 5.529, 6.154], [9.911, 2.583, 3.227]], "Y": [[3.99, 0.514, 0.021], [8.159, 3.688, 7.693], [2.791, 6.876, 6.765], [10.06, 10.773, 2.689]]}}, "structure_relaxed_by_dft": {"cubic_cell_side_angstrom": 11.335, "positions_angstrom": {"Hf": [[3.474, 2.931, 6.255], [2.406, 10.114, 8.8], [4.445, 8.272, 0.361], [7.953, 5.501, 3.824], [1.614, 6.553, 9.879]], "O": [[4.362, 1.169, 6.369], [7.182, 3.571, 3.666], [10.534, 0.429, 5.9], [3.516, 8.936, 7.715], [7.298, 8.185, 8.585], [5.077, 8.854, 9.877], [5.291, 7.293, 6.92], [0.206, 6.19, 2.719], [2.033, 9.378, 2.022], [10.062, 3.04, 6.706], [6.86, 2.003, 7.659], [9.885, 5.181, 0.642], [1.194, 8.646, 9.599], [9.788, 10.229, 9.5], [1.157, 10.904, 7.383], [9.833, 7.447, 8.736], [5.969, 0.926, 10.002], [8.628, 1.695, 10.282], [7.844, 10.203, 2.6], [2.491, 1.848, 10.62], [1.772, 3.45, 1.729], [10.294, 6.155, 5.691], [7.309, 4.054, 11.142], [1.866, 0.446, 4.382], [6.305, 0.878, 1.28], [0.542, 10.81, 11.149], [9.63, 4.333, 3.929], [5.98, 9.255, 4.174], [4.225, 2.807, 8.294], [2.921, 9.918, 10.943], [3.783, 4.878, 7.004], [5.228, 9.96, 1.203], [5.982, 10.535, 7.567], [5.024, 3.655, 2.021], [0.981, 8.354, 6.542], [10.839, 8.882, 1.495], [4.099, 10.638, 3.393], [9.071, 2.775, 1.57], [5.456, 6.548, 0.001], [0.481, 3.292, 4.003], [5.984, 1.037, 3.796], [9.899, 8.975, 6.555], [0.275, 7.136, 0.012], [1.585, 2.562, 6.7], [2.873, 1.024, 1.853], [1.524, 4.599, 10.228], [0.907, 6.308, 7.977], [10.951, 2.425, 11.147], [6.45, 6.662, 4.591], [11.008, 1.33, 8.83], [7.473, 9.999, 10.625], [9.047, 6.98, 2.921], [3.147, 8.574, 4.764], [6.147, 4.969, 8.128], [3.779, 0.176, 9.009], [4.174, 6.151, 4.944], [4.585, 4.084, 10.715], [7.579, 5.05, 5.953], [2.624, 7.483, 0.154], [9.067, 1.116, 3.83], [3.47, 6.266, 9.078], [8.845, 7.668, 0.027], [0.038, 1.281, 2.522], [9.398, 4.218, 9.329], [0.298, 9.754, 4.212], [5.321, 3.698, 5.429], [3.383, 2.739, 4.152], [1.578, 5.634, 5.282], [4.514, 7.504, 2.308], [6.941, 5.586, 2.1], [9.315, 0.069, 0.659]], "Ta": [[10.145, 6.976, 1.404], [8.668, 8.648, 9.791], [4.473, 4.617, 8.936], [0.119, 5.214, 4.296], [2.435, 10.057, 3.718], [5.334, 1.0, 7.989], [10.429, 0.431, 10.46], [7.4, 0.455, 11.164], [0.004, 10.034, 6.052], [10.804, 7.255, 7.132], [5.517, 8.812, 8.117], [5.514, 2.831, 3.662], [4.853, 7.752, 4.054], [11.285, 1.743, 7.041], [1.398, 3.095, 11.29], [5.894, 4.88, 0.745], [9.187, 3.662, 11.07], [1.912, 1.943, 3.093], [1.182, 8.947, 0.321], [6.081, 10.689, 2.81], [5.71, 5.528, 6.126], [9.96, 2.512, 3.158]], "Y": [[4.067, 0.452, 11.317], [8.178, 3.686, 7.613], [2.804, 6.946, 6.611], [9.946, 10.654, 2.683]]}}, "run_times": ["melt and quench on the learned potential PET-MAD-S 1.6, 6 runs (98 to 102 atoms): 3,745 to 5,703 s each on 4 vCPUs (Intel Xeon).", "r²SCAN+rVV10 relaxation in VASP, 6 runs (98 to 102 atoms): 320 to 2,792 s each on 16 vCPUs (AMD EPYC, Intel Xeon).", "r²SCAN response to a field in VASP, 4 runs (98 to 102 atoms): 1,035 to 2,921 s each on 16 vCPUs (AMD EPYC, Intel Xeon).", "r²SCAN+rVV10 force constants in VASP, 4 runs (98 to 102 atoms): 418 to 856 s each on 16 vCPUs (AMD EPYC).", "r²SCAN+rVV10 elastic constants in VASP, 6 runs (98 to 102 atoms): 650 to 1,613 s each on 16 vCPUs (AMD EPYC, Intel Xeon).", "HSE06 levels in VASP, 4 runs (98 to 102 atoms): 186 to 432 s each on 16 vCPUs (AMD EPYC, Intel Xeon).", "r²SCAN optical spectrum in VASP, 4 runs (98 to 102 atoms): 627 to 836 s each on 16 vCPUs (AMD EPYC, Intel Xeon).", "r²SCAN response to a field in VASP (again, by damped steps, as the Born charges had missed their sum rule) (102 atoms): 5,066 s on 16 vCPUs (AMD EPYC)."]}